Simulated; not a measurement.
{"formula": "Hf6AlSn2", "space_group": "P-62m", "property": "plasma frequency and Fermi velocity", "method": {"name": "r²SCAN", "program": "The DFT code and BoltzTraP2 26.3.1", "known_error": "In our tests on 28 metals, its plasma frequencies missed the measured ones by 13% in the median and were mostly too high, most of all in the magnets Fe and FeSn, at 1.7 and 2.6 times the measured."}, "notes": ["BoltzTraP2 interpolated the bands from 108 irreducible k-points. The sums over the Fermi surface are at 300 K, without spin–orbit coupling. The plasma frequency is Drude's, unscreened. All electrons are taken to have one mean free path λ, which isn't calculated. Correlations that make electrons heavier are left out."], "values": {"plasma_frequency_eV": 2.87, "rms_fermi_velocity_1e5_m_per_s": 3.78, "resistivity_times_mean_free_path_1e-16_ohm_m2": 22.8, "lowest_plasma_frequency_eV": 1.97, "highest_plasma_frequency_eV": 4.11, "resistivity_times_mean_free_path_along_best_axis_1e-16_ohm_m2": 10.9, "resistivity_times_mean_free_path_along_worst_axis_1e-16_ohm_m2": 50.0}, "structure": {"cell": {"a": 7.629, "c": 3.843}, "sites": [["Hf", "3f", 0.3952, 0, 0], ["Hf", "3g", 0.7533, 0, 0.5], ["Al", "1a", 0, 0, 0], ["Sn", "2d", "1/3", "2/3", 0.5]], "relaxed_in": "r²SCAN", "starting_structure": "a calculated one from the Alexandria database"}, "ground_state": {"method": "r²SCAN", "program": "dft", "energy_above_hull_meV_per_atom": 17, "magnetic_order": "none"}, "notes_on_the_results": {"notes": ["The plasma frequency is 1.97 eV in the ab plane and 4.11 along c, with a root mean square of 2.87. On their own k-mesh, these sums have 0.47 states per eV and atom at the Fermi level.", "The resistivity times λ is 50.0 × 10⁻¹⁶ Ω m² in the ab plane and 10.9 along c, with a harmonic mean of 22.8."]}, "run_times": {"this_property": ["r²SCAN single point with band energies, 2 runs (9 atoms, 250 k-points): 31 s (bands at 49 k-points) and 42 s (bands at 108 k-points) on 4 vCPUs (AMD EPYC).", "r²SCAN single point with band energies (9 atoms, 250 k-points, bands at 320 k-points): 39 s on 16 vCPUs (AMD EPYC).", "BoltzTraP2, band interpolation and Boltzmann transport, 2 runs (9 atoms, 7 bands): 5 s (49 irreducible k-points) and 6 s (108 irreducible k-points) on 4 vCPUs (Intel Xeon).", "Together these used 16 vCPU-minutes."]}}